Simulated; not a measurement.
{"formula": "RbVBr3", "space_group": "P6_3cm", "property": "relaxed structure and formation energy", "method": {"name": "r²SCAN+U+rVV10 (U = 1 eV on V)", "program": "dft", "known_error": "On oxides and halides with a U in our tests, it missed measured formation enthalpies by 0.03 eV per atom and volumes by 2% on average. Its competing phases and elements may have used any of our builds. Put on one zero, their energies agreed within 0.13 meV per atom in nine of ten, but about one magnetic run in fifty ended in another state."}, "notes": ["The hull is built from a list of measured and predicted phases of these elements, in the same method. Most of those were relaxed by a learned potential and then loosely by DFT, which in a few left the potential's cell as it was.", "The energies of the metals with a U, and of O₂, F₂ and Cl₂, each have a shift that is fitted to measured formation enthalpies.", "A label such as V1 counts that element's sites, in the structure's order.", "The formation energy is relative to bcc Rb, V's fitted energy and solid Br₂.", "In our tests on five chlorides and bromides, the gap in r²SCAN with a U was up to 1.5 eV too narrow.", "r²SCAN+U+rVV10 can choose the wrong magnetic order, or give one to a crystal that really has none."], "structure": {"cell": {"a": 12.774, "c": 6.287}, "sites": [["Rb", "6c", 0.3342, 0, 0], ["V", "2a", 0, 0, 0.2056], ["V", "4b", "1/3", "2/3", 0.2742], ["Br", "6c", 0.1656, 0, 0.455], ["Br", "12d", 0.1679, 0.5008, 0.5245]], "relaxed_in": "r²SCAN+U+rVV10 (U = 1 eV on V)", "before_relaxation": {"source": "a measured one from the Crystallography Open Database", "space_group": "P6_3cm", "cell": {"a": 12.746, "c": 6.248}, "sites": [["Rb", "6c", 0.329, 0, 0], ["V", "2a", 0, 0, 0.242], ["V", "4b", "1/3", "2/3", 0.297], ["Br", "6c", 0.164, 0, 0.492], ["Br", "12d", 0.163, 0.503, 0.547]]}}, "values": {"formation_energy_eV_per_atom": -1.558, "energy_above_hull_meV_per_atom": 0, "band_gap_eV": 3.15, "gap_is_direct": false, "least_direct_gap_eV": 3.18, "density_g_per_cm3": 4.22, "volume_Å3_per_atom": 29.62, "magnetic_order": "antiferromagnetic", "kind_of_order_is_decided_in_this_method": true, "net_moment_μB_per_formula_unit": 0.0, "dimensions_of_bonding": 3, "is_polar": true, "nearest_neighbours_Å": {"V–Br": 2.63, "Rb–Br": 3.58}, "neighbours": {"Rb": "12 Br at 3.58 to 4.05 Å [RbBr₁₂ anticuboctahedron]", "V1": "6 Br (3 at 2.63 and 3 at 2.64 Å) and 2 V at 3.14 Å [VBr₆ octahedron]", "V2": "6 Br at 2.64 Å and 2 V at 3.14 Å [VBr₆ octahedron]", "Br1": "2 V at 2.63 and 2.64 Å (73° apart) and 4 Rb (1 at 3.58, 2 at 3.71 and 1 at 4.05 Å)", "Br2": "2 V at 2.64 Å (73° apart) and 4 Rb (1 at 3.67, 2 at 3.69 and 1 at 3.93 Å)"}, "lowest_mixture_of_other_formulas": [{"formula": "Rb4VBr6", "space_group": "R-3c", "share_of_atoms": 0.55, "formation_energy_eV_per_atom": -1.79, "structure_is_by_analogy": true}, {"formula": "VBr2", "space_group": "P-3m1", "share_of_atoms": 0.45, "formation_energy_eV_per_atom": -1.209, "structure_is_from": "the Materials Project"}], "energy_above_that_mixture_meV_per_atom": -30}, "measured": ["Measured at an unlisted temperature: a = 12.746 Å and c = 6.248 Å (Hauser et al., Journal of Solid State Chemistry 56, 343, 1985; COD 1530071). The relaxed volume is 1.1% larger. In the measured cell, the relaxed fractional coordinates put every atom within 0.16 Å of its measured place.", "The measured magnetic order is antiferromagnetic, in a triangular pattern, by susceptibility and torque measurements, at low temperature (Tanaka et al., Journal of the Physical Society of Japan, 1992).", "The measured ordered moment of its V atoms is 1.53 μB, at a low temperature, by neutron scattering (quoted by Collins and Petrenko, arXiv:cond-mat/9706153, 1997).", "The measured Néel temperature is 28 K, by susceptibility and torque measurements (Tanaka et al., Journal of the Physical Society of Japan, 1992).", "The measured direction of the moments is in the basal plane (quoted by Collins and Petrenko, arXiv:cond-mat/9706153, 1997).", "A real order can be non-collinear, or repeat over a longer distance than any of the few arrangements that are calculated.", "An ordered moment that is measured by neutrons includes the orbital part, and in an antiferromagnet is lowered by zero-point fluctuations of the spins, while a calculated one is the spin within a sphere.", "Measured: volume 29.30 Å³/atom (diffraction)."], "notes_on_the_results": {"notes": ["DFT reaches this structure both by itself and after a learned potential has taken the relaxation's first steps. No distortion of lower symmetry was looked for, except any that an order of spins or orbitals brings, so the crystal may be unstable against one.", "Through its 6 Br, each V shares faces with 2 V. That count leaves out Rb.", "Another structure of this formula, a measured one (COD 1530069) in space group P6_3/mmc, is level with the crystal, and has nearly the same volume.", "Occupations of the d shells' natural orbitals, out of 1 for each spin, with U = 1 eV on V: V1, majority 0.99 × 2, 0.97, 0.17 × 2 and minority 0.14 × 2, 0.06, 0.03 × 2; V2, majority 0.99 × 2, 0.97, 0.17 × 2 and minority 0.14 × 2, 0.06, 0.03 × 2.", "The band gap is indirect, from A to a point near k = (0.33, 0.31, 0.26). The least direct gap lies at M. Here k is in the reciprocal axes of the conventional cell."]}, "run_times": {"relaxation_and_ground_state": ["The learned potential PET-OMat, first guess at the structure, which DFT may not use (30 atoms): 15 s on 4 vCPUs (AMD EPYC).", "r²SCAN+U+rVV10 single point, 37 runs (spin-polarised): from 12 s (30 atoms, 16 k-points, light settings) to 86 s (60 atoms, 48 k-points, light settings) on 16 vCPUs, summing to 16 min.", "r²SCAN+U+rVV10 relaxation, 4 runs (30 atoms, 16 k-points, spin-polarised): from 33 s (5 steps) to 46 s (6 steps) on 16 vCPUs (AMD EPYC), summing to 2.4 min.", "r²SCAN+U+rVV10 single point (30 atoms, 16 k-points, light settings): 2.2 min on 4 vCPUs (AMD EPYC).", "r²SCAN+U+rVV10 single point with band energies, 3 runs (30 atoms, 54 k-points, spin-polarised): from 90 s (bands at 34 k-points) to 2.3 min (bands at 65 k-points) on 16 vCPUs (AMD EPYC), summing to 5.4 min.", "Together these used 6.4 vCPU-hours."]}}